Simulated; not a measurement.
{"material": "amorphous SiO₂/largely crystalline HfO₂ with an oxide layer of 50% Ge and 50% Sr", "family": "dipole layers between amorphous silica and largely crystalline hafnia", "design": {"dopant": "Ge", "codopant": "Sr", "share": 50}, "added_cations_1e14_per_cm2": {"Ge": 3.63, "Sr": 3.63}, "method": "Learned potentials made this structure. NEP89 quenched the two films, and PET-MAD relaxed them, and then, with every mass set to 25 u, melted the middle of the stack at 5000 K, held it at 3200 K for 4.5 ps, cooled it to 1400 K in 9 ps and then to 100 K, and relaxed it. r²SCAN at 500 eV (PAW, Γ point, dipole correction) then relaxed it for up to 12 steps, towards 0.12 eV/Å. Atoms tagged 0 stayed where the potentials put them, and those tagged 2 moved as one body. The undoped stacks' and crystalline oxides' values were calculated beforehand in the DFT code, with the same PAW files. A threshold shift is the vacuum step of a blank, which is the same stack with a layer of HfO₂, less this stack's.", "check_against_measurements": "This method missed its check: for six elements, differences between mean shifts were 0.32 V off, where 0.25 was allowed and predicting no change gives 0.44. That supports a large change's direction, and not its size. The other quantities are unchecked. No measured shift was compared for Ge. Measured with Sr alone, in other stacks: the most negative of five caps of unknown dose (Kirsch et al., Applied Physics Letters, 2008), whose shifts were 0.25 to 0.6 V in size (Sivasubramani et al., VLSI Symposium 2007).", "limits": "There is no silicon channel, gate metal or fixed charge, and the layer was put at the interface by hand. The potentials have no explicit long-range electrostatics. PET-MAD's energies favour large dipoles more than r²SCAN's do, so it probably exaggerates differences between layers. The slab's free faces can set its gap. The melt's height is fixed by an assumed volume for each oxide, which the added thickness mostly repeats.", "note": "This is one small glass. Its step scatters from glass to glass by 0.6 to 1.2 V, depending on the layer, so only the mean of many is a prediction. A state's shares are as the DFT code divides it among the atoms, and another division would give other shares.", "zero_of_the_shifts": "The blank only adds HfO₂ to HfO₂, which should shift nothing, yet its vacuum step lies 0.26 ± 0.05 V from that of the stack with no layer, for an unknown cause. So the zero of these shifts is unsure by about that much, and those from the blank were mostly more negative than the measured ones.", "threshold_shift_of_all_cells_V": {"mean": -0.64, "standard_error": 0.074, "cells": 128, "mean_from_the_stack_with_no_layer": -0.375}, "r2SCAN": {"vacuum_step_hafnia_less_silica_eV": 0.107, "slab_gap_eV": 3.751, "highest_filled_state_shares": {"O": 0.95, "Si": 0.0, "Hf": 0.05, "Ge": 0.0, "Sr": 0.0}, "lowest_empty_state_shares": {"O": 0.65, "Si": 0.13, "Hf": 0.02, "Ge": 0.1, "Sr": 0.11}, "threshold_shift_V": -0.992, "largest_force_left_eV_per_angstrom": 0.089, "dopants": {"Ge": {"effective_coordination_number": 3.92, "oxygen_bond_angstrom": 1.759, "share_of_its_oxygens_on_Si": 0.13, "share_of_its_oxygens_on_Hf": 0.6}, "Sr": {"effective_coordination_number": 4.32, "oxygen_bond_angstrom": 2.444, "share_of_its_oxygens_on_Si": 0.19, "share_of_its_oxygens_on_Hf": 0.62}}, "Si_O_Si_bridges": 46, "oxygens_on_one_Si": 4, "O_O_bonds": 0}, "structure_from_the_learned_potentials": {"cell_angstrom": [10.5, 10.5, 29.0], "elements": "O Si O O O O Si O O O Si O O Si O O Si Si Si O O Si O O O Si Si O Si O O O Si O O Si Si O O Si O Si O Si O O O O Si Si O O Si O O Si O O Si O O O O O O O Si O O O Si O O O Hf O O O O O Hf O O Hf O O Hf O O O Hf O O O Hf O O O Hf O Hf O O O O O O O O O O O Hf O O Hf Hf Hf O O Hf O O Hf Hf Hf Hf Hf Hf Hf O O O Hf Hf Hf O O O O O O Hf O O O Ge O Sr Sr O Sr O Ge O O O O O O O Ge Ge Sr", "tags": "01001000101100110111010010110011010010011000100000010010000101110110111111221222111211221221211221211122211212222211212222212122211111112111121211111111111111111111", "positions_angstrom": [[7.891, 5.193, 6.306], [9.285, 1.817, 10.309], [6.822, 0.282, 8.036], [1.609, 0.13, 7.987], [1.74, 1.528, 10.311], [0.536, 1.276, 5.865], [8.693, 3.921, 6.97], [8.406, 7.182, 8.008], [3.087, 6.236, 12.196], [0.491, 7.145, 7.9], [8.93, 4.66, 10.086], [7.75, 1.906, 9.845], [2.058, 3.404, 5.356], [9.74, 7.282, 8.946], [9.75, 6.08, 10.078], [7.308, 9.22, 9.99], [4.563, 2.6, 8.245], [2.849, 7.745, 11.507], [3.452, 4.848, 11.391], [7.465, 4.868, 10.706], [5.439, 8.671, 7.74], [0.196, 8.608, 12.83], [3.94, 5.146, 5.218], [1.858, 6.798, 5.627], [3.1, 5.094, 9.831], [4.308, 0.776, 5.916], [6.12, 5.736, 10.996], [3.816, 8.901, 12.106], [6.03, 9.64, 8.89], [7.02, 7.79, 5.833], [6.074, 10.4, 12.433], [3.832, 1.045, 11.891], [7.302, 1.797, 8.302], [9.808, 8.725, 9.674], [4.41, 7.724, 5.472], [0.564, 7.515, 6.304], [8.765, 9.414, 10.713], [9.622, 7.086, 5.676], [4.414, 2.258, 5.168], [3.078, 2.121, 10.981], [9.232, 0.441, 11.187], [1.221, 1.483, 8.789], [6.127, 2.892, 8.343], [3.434, 6.524, 5.954], [5.057, 4.584, 11.664], [3.928, 3.719, 7.29], [5.436, 10.142, 5.559], [4.317, 1.161, 7.508], [8.194, 6.815, 6.427], [3.628, 3.622, 5.702], [8.135, 2.38, 7.018], [1.281, 8.104, 11.74], [0.884, 2.815, 6.286], [3.536, 6.479, 7.564], [10.112, 1.475, 8.979], [1.424, 10.497, 6.365], [8.848, 4.271, 8.531], [2.868, 0.084, 5.628], [5.616, 8.594, 6.123], [9.604, 3.334, 10.865], [0.703, 9.109, 6.046], [6.254, 6.891, 12.029], [2.756, 3.461, 11.868], [4.904, 10.078, 9.965], [10.112, 3.799, 6.197], [4.016, 2.537, 9.745], [3.841, 6.378, 9.125], [1.507, 2.741, 7.802], [5.408, 6.194, 9.564], [9.167, 8.655, 12.173], [4.734, 10.182, 11.612], [3.175, 7.639, 9.921], [8.141, 7.073, 15.217], [3.176, 8.752, 20.031], [10.118, 0.675, 22.303], [8.37, 10.059, 22.016], [10.122, 0.931, 20.203], [6.618, 9.737, 23.828], [8.369, 7.335, 21.824], [8.366, 2.085, 21.817], [10.005, 4.918, 18.503], [7.523, 4.355, 14.012], [5.45, 2.038, 15.143], [4.867, 8.589, 23.405], [10.128, 6.163, 20.192], [8.613, 8.79, 17.929], [1.366, 8.591, 23.409], [1.366, 4.812, 22.019], [3.178, 0.99, 20.181], [4.867, 10.06, 22.013], [8.367, 3.336, 23.403], [10.155, 3.428, 19.97], [8.368, 4.81, 22.016], [1.382, 9.072, 18.298], [8.222, 7.696, 19.751], [3.118, 2.044, 23.772], [3.122, 7.295, 23.781], [8.317, 6.355, 18.221], [6.617, 5.924, 22.307], [3.342, 3.473, 19.451], [10.132, 10.251, 18.519], [2.816, 6.203, 19.868], [4.865, 4.812, 22.017], [6.614, 7.296, 23.776], [6.616, 2.044, 23.77], [4.89, 5.917, 18.386], [1.269, 4.016, 18.146], [4.863, 7.336, 21.821], [8.384, 3.749, 18.249], [4.865, 2.086, 21.816], [10.114, 2.043, 23.775], [1.367, 10.061, 22.016], [3.117, 0.675, 22.301], [1.364, 7.338, 21.826], [6.605, 3.535, 20.12], [8.382, 2.28, 19.688], [8.369, 8.588, 23.407], [3.008, 5.053, 18.047], [3.116, 9.737, 23.829], [1.364, 2.088, 21.819], [4.866, 3.336, 23.402], [10.119, 9.735, 23.832], [10.114, 7.293, 23.785], [1.228, 7.608, 19.712], [10.117, 5.926, 22.31], [1.448, 2.492, 19.656], [1.365, 3.338, 23.405], [6.619, 0.673, 22.301], [3.116, 5.926, 22.309], [9.49, 7.425, 16.681], [0.529, 6.71, 17.896], [5.022, 7.801, 15.089], [6.582, 0.948, 20.069], [6.705, 4.899, 18.516], [4.802, 7.509, 19.677], [5.03, 2.286, 19.728], [6.616, 4.484, 23.83], [6.661, 6.215, 20.207], [6.446, 8.651, 19.585], [8.615, 1.017, 18.12], [5.775, 3.059, 17.924], [10.116, 4.484, 23.832], [2.974, 10.217, 18.608], [3.115, 4.484, 23.832], [1.363, 1.067, 18.242], [3.012, 6.46, 16.476], [1.011, 9.259, 15.09], [4.361, 1.076, 17.751], [6.612, 10.244, 17.799], [4.801, 5.363, 14.841], [4.354, 8.739, 17.755], [6.48, 2.39, 13.084], [10.002, 8.781, 20.008], [3.77, 8.01, 16.237], [0.698, 10.045, 13.508], [6.6, 5.121, 16.437], [0.352, 7.748, 14.25], [10.262, 9.416, 16.263], [3.628, 3.81, 16.475], [9.578, 5.256, 16.275], [2.635, 9.322, 15.69], [4.737, 2.466, 16.625], [8.02, 5.239, 15.4], [6.829, 8.384, 13.616]]}, "structure_after_r2SCAN": {"cell_angstrom": [10.5, 10.5, 29.0], "elements": "O Si O O O O Si O O O Si O O Si O O Si Si Si O O Si O O O Si Si O Si O O O Si O O Si Si O O Si O Si O Si O O O O Si Si O O Si O O Si O O Si O O O O O O O Si O O O Si O O O Hf O O O O O Hf O O Hf O O Hf O O O Hf O O O Hf O O O Hf O Hf O O O O O O O O O O O Hf O O Hf Hf Hf O O Hf O O Hf Hf Hf Hf Hf Hf Hf O O O Hf Hf Hf O O O O O O Hf O O O Ge O Sr Sr O Sr O Ge O O O O O O O Ge Ge Sr", "tags": "01001000101100110111010010110011010010011000100000010010000101110110111111221222111211221221211221211122211212222211212222212122211111112111121211111111111111111111", "positions_angstrom": [[7.891, 5.193, 6.306], [9.274, 1.814, 10.321], [6.822, 0.282, 8.036], [1.609, 0.13, 7.987], [1.747, 1.533, 10.306], [0.536, 1.276, 5.865], [8.693, 3.921, 6.97], [8.406, 7.182, 8.008], [3.01, 6.281, 12.172], [0.491, 7.145, 7.9], [8.92, 4.662, 10.088], [7.748, 1.915, 9.836], [2.058, 3.404, 5.356], [9.74, 7.282, 8.946], [9.749, 6.081, 10.072], [7.269, 9.205, 9.961], [4.563, 2.6, 8.245], [2.804, 7.794, 11.473], [3.404, 4.899, 11.366], [7.443, 4.879, 10.672], [5.439, 8.671, 7.74], [0.089, 8.572, 12.735], [3.94, 5.146, 5.218], [1.858, 6.798, 5.627], [3.031, 5.131, 9.812], [4.308, 0.776, 5.916], [6.1, 5.751, 10.941], [3.777, 8.944, 12.079], [6.03, 9.64, 8.89], [7.02, 7.79, 5.833], [6.024, 10.403, 12.438], [3.847, 1.102, 11.873], [7.302, 1.797, 8.302], [9.776, 8.752, 9.608], [4.41, 7.724, 5.472], [0.564, 7.515, 6.304], [8.725, 9.399, 10.676], [9.622, 7.086, 5.676], [4.414, 2.258, 5.168], [3.063, 2.164, 10.974], [9.216, 0.413, 11.151], [1.221, 1.483, 8.789], [6.127, 2.892, 8.343], [3.434, 6.524, 5.954], [5.005, 4.645, 11.621], [3.928, 3.719, 7.29], [5.436, 10.142, 5.559], [4.317, 1.161, 7.508], [8.194, 6.815, 6.427], [3.628, 3.622, 5.702], [8.135, 2.38, 7.018], [1.245, 8.192, 11.654], [0.884, 2.815, 6.286], [3.536, 6.479, 7.564], [10.115, 1.49, 8.986], [1.424, 10.497, 6.365], [8.848, 4.271, 8.531], [2.868, 0.084, 5.628], [5.616, 8.594, 6.123], [9.599, 3.34, 10.857], [0.703, 9.109, 6.046], [6.224, 6.991, 11.864], [2.726, 3.503, 11.854], [4.889, 10.114, 9.941], [10.112, 3.799, 6.197], [3.997, 2.58, 9.735], [3.826, 6.385, 9.117], [1.507, 2.741, 7.802], [5.39, 6.139, 9.486], [9.076, 8.57, 12.066], [4.704, 10.209, 11.582], [3.192, 7.666, 9.901], [7.754, 6.969, 15.128], [2.51, 8.679, 19.898], [9.428, 0.609, 22.201], [7.68, 9.992, 21.914], [9.438, 0.857, 20.097], [5.928, 9.67, 23.726], [7.679, 7.269, 21.722], [7.675, 2.019, 21.714], [9.355, 4.8, 18.465], [7.253, 4.243, 13.92], [4.691, 2.226, 14.976], [4.177, 8.523, 23.303], [9.44, 6.109, 20.102], [8.0, 8.722, 17.811], [0.676, 8.525, 23.306], [0.676, 4.746, 21.916], [2.492, 0.921, 20.047], [4.177, 9.994, 21.911], [7.676, 3.27, 23.3], [9.48, 3.335, 19.9], [7.678, 4.744, 21.914], [0.695, 8.992, 18.195], [7.58, 7.624, 19.664], [2.428, 1.978, 23.67], [2.432, 7.229, 23.679], [7.714, 6.287, 18.122], [5.927, 5.858, 22.205], [2.663, 3.436, 19.347], [9.469, 10.198, 18.438], [2.174, 6.134, 19.811], [4.175, 4.745, 21.915], [5.924, 7.23, 23.674], [5.926, 1.978, 23.668], [4.206, 5.848, 18.25], [0.594, 3.879, 18.067], [4.173, 7.27, 21.719], [7.707, 3.683, 18.176], [4.175, 2.019, 21.714], [9.423, 1.977, 23.673], [0.676, 9.994, 21.913], [2.426, 0.609, 22.199], [0.674, 7.272, 21.724], [5.903, 3.501, 20.006], [7.686, 2.211, 19.594], [7.678, 8.522, 23.305], [2.236, 5.067, 17.97], [2.426, 9.671, 23.726], [0.673, 2.022, 21.716], [4.176, 3.27, 23.3], [9.429, 9.669, 23.73], [9.424, 7.227, 23.682], [0.586, 7.564, 19.649], [9.426, 5.86, 22.208], [0.79, 2.398, 19.556], [0.675, 3.272, 23.302], [5.929, 0.607, 22.198], [2.426, 5.86, 22.207], [8.971, 7.308, 16.679], [0.056, 6.531, 17.859], [4.511, 7.76, 15.018], [5.896, 0.909, 19.949], [6.033, 4.846, 18.383], [4.166, 7.431, 19.583], [4.337, 2.266, 19.634], [5.926, 4.418, 23.728], [5.988, 6.154, 20.077], [5.814, 8.59, 19.523], [7.947, 0.96, 18.012], [5.112, 3.002, 17.797], [9.426, 4.417, 23.73], [2.303, 10.136, 18.464], [2.425, 4.418, 23.73], [0.684, 0.984, 18.122], [2.417, 6.472, 16.346], [0.573, 9.18, 15.061], [3.675, 1.013, 17.585], [5.956, 10.172, 17.761], [4.117, 5.26, 14.878], [3.805, 8.674, 17.711], [6.103, 2.373, 13.138], [9.346, 8.712, 19.919], [3.266, 7.978, 16.175], [0.41, 10.018, 13.485], [6.059, 5.074, 16.278], [0.244, 7.651, 14.093], [9.693, 9.25, 16.081], [2.907, 3.8, 16.45], [9.061, 5.146, 16.271], [2.144, 9.357, 15.788], [4.016, 2.449, 16.531], [7.55, 5.144, 15.334], [6.453, 8.33, 13.668]]}, "run_times": ["melt and quench of 2 cells with the learned potential PET-MAD, 64 runs (164 atoms): 3,518 to 6,139 s each on 4 vCPUs (AMD EPYC).", "r²SCAN relaxation, 128 runs (164 atoms): 112 to 991 s each on 16 vCPUs (AMD EPYC, Intel Xeon).", "HSE06 single point, 4 runs (164 atoms): 433 to 729 s each on 16 vCPUs (AMD EPYC, Intel Xeon)."]}